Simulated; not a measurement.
{"formula": "BaZnAs2", "space_group": "I4/mmm", "property": "electric field gradients and quadrupole couplings", "method": {"name": "r²SCAN+rVV10", "program": "dft", "known_error": "In our tests on 74 crystals, 83 quadrupole couplings of various elements lay typically 10% from the measured ones, and within 25% four times in five, though small ones can be far off."}, "notes": ["The gradients are for atoms at rest. Vzz is the tensor's principal value of largest size. A coupling is the size of eQVzz/h, for the isotope's tabulated quadrupole moment Q (Stone, IAEA, INDC(NDS)-0833, 2021). A site's number counts its element's sites in the structure's order."], "caution": "Some of these results are doubtful; see the notes after them.", "structure": {"cell": {"a": 4.097, "c": 23.391}, "sites": [["Ba", "4e", 0, 0, 0.1125], ["Zn", "4d", 0, 0.5, 0.25], ["As", "4c", 0, 0.5, 0], ["As", "4e", 0, 0, 0.3147]], "relaxed_in": "r²SCAN+rVV10", "starting_structure": "a calculated one from the Alexandria database"}, "values": {"sites": {"Ba": {"Vzz_1e21_V_per_m2": -3.98, "asymmetry": 0.0, "isotope": "137Ba", "quadrupole_coupling_size_MHz": 22.7, "highest_NQR_line_MHz": 11.4}, "Zn": {"Vzz_1e21_V_per_m2": -0.91, "asymmetry": 0.0, "isotope": "67Zn", "quadrupole_coupling_size_MHz": 2.7, "highest_NQR_line_MHz": 0.809}, "As1": {"Vzz_1e21_V_per_m2": -39.4, "asymmetry": 0.19, "Vzz_axis": "along c", "isotope": "75As", "quadrupole_coupling_size_MHz": 296, "highest_NQR_line_MHz": 149}, "As2": {"Vzz_1e21_V_per_m2": 1.02, "asymmetry": 0.0, "Vzz_axis": "along c", "isotope": "75As", "quadrupole_coupling_size_MHz": 7.66, "highest_NQR_line_MHz": 3.83}}}, "ground_state": {"method": "r²SCAN+rVV10", "program": "dft", "energy_above_hull_meV_per_atom": 59, "magnetic_order": "none"}, "notes_on_the_results": {"notes": ["By Löwdin's projections, As1's p orbital along the axis of Vzz holds 1.50 electrons, and the two across it 0.96 each on average; As2's p orbital along the axis of Vzz holds 1.48 electrons, and the two across it 1.47 each on average. These counts move charge from anions to cations, so they compare only between sites with like neighbours, and to about 0.03 electron. In our tests such counts followed large changes of a gradient, but not always those of about 10%.", "At Ba and Zn, a coarser mesh of k-points may change the gradient by up to a quarter, or by 0.04 × 10²¹ V/m² where it is small.", "The remaining notes are on the crystal's structure and ground state.", "The ground state's bands, in r²SCAN+rVV10, touch or overlap only slightly, and that functional can close a real gap."]}, "run_times": {"this_property": ["r²SCAN+rVV10 single point with electric field gradients, 2 runs (8 atoms): 12 s (1,024 k-points) and 15 s (2,048 k-points) on 16 vCPUs (AMD EPYC).", "r²SCAN+rVV10 single point (8 atoms, 576 k-points): 33 s on 4 vCPUs (AMD EPYC).", "Together these used 9.4 vCPU-minutes."]}}